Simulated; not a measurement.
{"formula": "ZnAlSbTe", "space_group": "R3m", "property": "electronic permittivity and Born charges", "method": {"name": "HSE06 perturbation theory, with the ions held, on the structure from r²SCAN+rVV10", "program": "dft", "known_error": "In our tests of HSE06 on 19 crystals without moments, the electronic permittivity was typically 2% from the measured one, and at worst 35% too low."}, "notes": ["The indices and the reflectance, at normal incidence, hold well below the gap and above the vibrations, and the polarisability is by Clausius and Mossotti's relation. A single permittivity is a mean over directions, and the single index and the reflectance follow from the mean electronic permittivity. The principal indices are listed lowest first, and the birefringence is their spread.", "Tensors have x along a and y in the plane of a and b, and a Born tensor is that of the atom at its site's listed position, with a row for each direction of the field.", "The structure's stability wasn't tested in HSE06.", "The values leave out spin–orbit coupling.", "The remaining notes are on the crystal's structure and ground state.", "The gap in r²SCAN+rVV10 is typically 20 to 30% too narrow, by our tests.", "With spin–orbit coupling a gap in r²SCAN+rVV10 is usually too narrow, so it needn't be nearer the real one than the gap without."], "structure": {"cell": {"a": 4.33, "c": 21.199}, "sites": [["Zn", "3a", 0, 0, 0], ["Al", "3a", 0, 0, 0.4969], ["Sb", "3a", 0, 0, 0.1229], ["Te", "3a", 0, 0, 0.6226]], "relaxed_in": "r²SCAN+rVV10", "starting_structure": "a calculated one from the Alexandria database"}, "values": {"electronic_permittivity": 8.64, "refractive_index": 2.94, "principal_refractive_indices": [2.932, 2.932, 2.952], "birefringence": 0.02, "reflectance_below_the_gap": 0.242, "electronic_polarisability_Å3_per_formula_unit": 19.7, "electronic_permittivity_tensor": [[8.6, 0, 0], [0, 8.6, 0], [0, 0, 8.71]], "born_charges_e": [{"site": "Zn", "mean": 1.96, "tensor": [[1.95, 0, 0], [0, 1.95, 0], [0, 0, 1.97]]}, {"site": "Al", "mean": 1.99, "tensor": [[1.93, 0, 0], [0, 1.93, 0], [0, 0, 2.12]]}, {"site": "Sb", "mean": -1.8, "tensor": [[-1.89, 0, 0], [0, -1.89, 0], [0, 0, -1.64]]}, {"site": "Te", "mean": -2.15, "tensor": [[-2.0, 0, 0], [0, -2.0, 0], [0, 0, -2.46]]}]}, "ground_state": {"method": "r²SCAN+rVV10", "program": "dft", "energy_above_hull_meV_per_atom": 9, "magnetic_order": "none"}, "notes_on_the_results": {"notes": ["The field's k-mesh was a little too coarse. So the response is corrected by two thirds of the change that r²SCAN shows from that mesh to a converged one, since HSE06's electronic permittivity changed by about that share in our tests. Uncorrected, its mean is 8.51."]}, "run_times": {"this_property": ["HSE06 single point (4 atoms, 32 k-points): 8 s on 16 vCPUs (AMD EPYC).", "HSE06 DFPT permittivity and Born charges with their ground state, 2 runs (4 atoms): 1.7 min (32 k-points) and 5.3 min (196 k-points) on 16 vCPUs (AMD EPYC).", "r²SCAN DFPT permittivity and Born charges with their ground state (4 atoms, 196 k-points): 43 s on 4 vCPUs (AMD EPYC).", "r²SCAN DFPT permittivity and Born charges with their ground state (4 atoms, 196 k-points, 1,344-point k-mesh for the field's response in a reduced basis): 2.2 min on 16 vCPUs (AMD EPYC).", "Together these used 2.5 vCPU-hours."]}}